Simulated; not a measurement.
{"formula": "K4(CO3)2·3H2O", "space_group": "C2/c", "property": "band gap", "method": {"name": "HSE06, without phonons or spin–orbit coupling, but for the values that name the coupling", "program": "dft"}, "notes": ["Coordinates of k are in the reciprocal axes of the conventional cell."], "structure": {"cell": {"a": 11.743, "b": 13.552, "c": 7.032, "beta": 120.51}, "sites": [["K", "4e", 0, 0.1135, 0.25], ["K", "4e", 0, 0.8159, 0.25], ["K", "8f", 0.1448, 0.3506, 0.5434], ["H", "8f", 0.0689, 0.453, 0.8481], ["H", "8f", 0.1771, 0.0275, 0.6287], ["H", "8f", 0.2128, 0.0721, 0.0478], ["C", "8f", 0.1913, 0.3249, 0.1509], ["O", "4e", 0, 0.4998, 0.25], ["O", "8f", 0.1047, 0.2693, 0.1546], ["O", "8f", 0.1478, 0.041, 0.08], ["O", "8f", 0.1748, 0.3566, 0.9643], ["O", "8f", 0.2033, 0.1506, 0.6663]], "relaxed_in": "r²SCAN+rVV10", "starting_structure": "a measured one from the Crystallography Open Database"}, "values": {"band_gap_eV": 6.17, "gap_type": "indirect", "valence_top_at": "zone-boundary point k = (0, 1, 0)", "conduction_bottom_at": "Γ", "least_direct_gap_eV": 6.26, "least_direct_gap_at": "Γ", "band_gap_with_spin_orbit_eV": 6.17}, "ground_state": {"method": "r²SCAN+rVV10", "program": "dft", "energy_above_hull_meV_per_atom": 0, "band_gap_eV": 4.86, "magnetic_order": "none"}, "notes_on_the_results": {"notes": ["Spin–orbit coupling doesn't change the gap in r²SCAN on this structure, and so is taken not to change HSE06's."], "on_the_method": {"known_error": "In our tests on 19 crystals other than halides to which it gave over 6 eV, HSE06 missed the measured gap, mostly an edge of absorption, by 0.65 eV on average, and was usually too narrow."}}, "run_times": {"this_property": ["HSE06 single point with band energies (42 atoms, 12 k-points, bands at 3 k-points): 29 s on 16 vCPUs (AMD EPYC).", "r²SCAN single point (42 atoms, 24 k-points): 16 s on 4 vCPUs (AMD EPYC).", "r²SCAN single point (42 atoms, 90 k-points): 14 s on 16 vCPUs (AMD EPYC).", "r²SCAN single point with band energies, 2 runs (42 atoms, 24 k-points): 10 s (bands at 10 k-points) and 18 s (bands at 67 k-points) on 16 vCPUs (AMD EPYC).", "r²SCAN+SOC single point with band energies (42 atoms, 24 k-points, with a search for the band edges over many further k-points): 29 s on 16 vCPUs (AMD EPYC).", "Together these used 28 vCPU-minutes.", "Of these, the runs added for a study of the band edges with spin–orbit coupling (methods run: r²SCAN, r²SCAN+SOC) used 20 vCPU-minutes.", "A calculation may also rest on runs that weren't added for it."]}}